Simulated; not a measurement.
{"formula": "Li2FeSiO4", "space_group": "Pmn2_1", "property": "magnetic ground state among collinear orders", "method": {"name": "r²SCAN+U (U = 2.5 eV on Fe)", "program": "dft", "known_error": "On oxides and halides with a U in our tests, it told rightly whether a magnet has a net moment or is an antiferromagnet in 158 of 184, missed measured ordered moments by 0.3 μB on average, and gave an order to 10 of 11 that really have none. Its competing phases and elements may have used one too. Put on one zero, their energies agreed within 0.13 meV per atom in nine of ten, but about one magnetic run in fifty ended in another state."}, "notes": ["The moments are spins alone, and a site's is that within a sphere whose radius is about 0.4 of its atom's shortest bond.", "A label such as O2 counts that element's sites, in the structure's order.", "In our tests on oxides, the gap in r²SCAN with a U missed measured ones by 0.5 eV on average, and was about as often too wide as too narrow."], "caution": "Some of these results are doubtful; see the notes after them.", "values": {"magnetic_order": "antiferromagnetic", "kind_of_order_is_decided_in_this_method": true, "net_moment_μB_per_formula_unit": 0.0, "site_moments_μB": {"Fe": [3.34, -3.34], "O2": [0.04, -0.04], "O3": [0.04, -0.04]}, "list_of_orders": [{"order": "the ground state's order (spins opposed in half of the Fe–Fe pairs at 4.42 Å, all at 4.93 Å, none at 5.31 Å and all at 6.28 Å)", "energy_meV_per_magnetic_atom": -4.4}, {"order": "spins opposed in half of the Fe–Fe pairs at 4.42 Å, all at 4.93 Å, all at 5.31 Å and all at 6.28 Å", "energy_meV_per_magnetic_atom": -4.2}, {"order": "spins opposed in half of the Fe–Fe pairs at 4.42 Å, all at 4.93 Å, none at 5.31 Å and none at 6.28 Å", "energy_meV_per_magnetic_atom": -3.7}, {"order": "spins opposed in half of the Fe–Fe pairs at 4.42 Å, all at 4.93 Å, all at 5.31 Å and none at 6.28 Å", "energy_meV_per_magnetic_atom": -3.5}, {"order": "spins opposed in all of the Fe–Fe pairs at 4.42 Å, none at 4.93 Å, none at 5.31 Å and none at 6.28 Å", "energy_meV_per_magnetic_atom": -0.8}, {"order": "parallel spins", "energy_meV_per_magnetic_atom": 0}]}, "structure": {"cell": {"a": 6.282, "b": 5.305, "c": 4.926}, "sites": [["Li", "4b", 0.25, 0.1689, 0], ["Fe", "2a", 0, 0.3211, 0.493], ["Si", "2a", 0, 0.6695, 0.0091], ["O", "2a", 0, 0.3737, 0.9115], ["O", "2a", 0, 0.6795, 0.3406], ["O", "4b", 0.2136, 0.8144, 0.898]], "relaxed_in": "r²SCAN+U (U = 2.5 eV on Fe)", "starting_structure": "a measured one from the Crystallography Open Database"}, "ground_state": {"method": "r²SCAN+U", "program": "dft", "energy_above_hull_meV_per_atom": 0}, "notes_on_the_results": {"notes": ["By their coarse meshes of k-points, the list's energies can be several meV off.", "The lowest calculated mixture of competing phases rests on the fitted energy of Fe, with which that metal's compounds are usually off by 0.1 eV for each of its atoms, and seldom by over 0.3. Alloys and other metal-rich compounds of Fe are left out in r²SCAN+U, and one of them might lower the mixture.", "Spins are opposed in half of the Fe–Fe pairs at 4.42 Å and in all at 4.93 Å. The spins form alternating (101) layers, 3.9 Å apart.", "This is the lowest state found from 11 collinear starts. The list's distances and energies, per Fe, are from rougher runs with fewer k-points, on the structure relaxed from parallel spins. With the full k-points, and relaxed only where that promised a gain, this state lies 4.4 meV per Fe below parallel spins. Relaxing this order promised next to no gain, so its structure is the one to which the parallel start relaxed. The list leaves out further states, from −1.1 up.", "The electrons with a U may settle in several states, and this is the lowest that a search found in this cell."]}}